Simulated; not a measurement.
{"formula": "Ba4MnPa3O12", "space_group": "Im-3m", "property": "plasma frequency and Fermi velocity", "method": {"name": "r²SCAN", "program": "The DFT code and BoltzTraP2 26.3.1", "known_error": "In our tests on 28 metals, its plasma frequencies missed the measured ones by 13% in the median and were mostly too high, most of all in the magnets Fe and FeSn, at 1.7 and 2.6 times the measured."}, "notes": ["BoltzTraP2 interpolated the bands from 72 irreducible k-points. The sums over the Fermi surface are at 300 K, without spin–orbit coupling. The plasma frequency is Drude's, unscreened. All electrons are taken to have one mean free path λ, which isn't calculated. Correlations that make electrons heavier are left out.", "In reality an actinide's 5f bands are much changed by spin–orbit coupling and by correlation, which are left out, so these figures are only a rough guide wherever those bands reach the Fermi level.", "These are the figures of the magnetic order that is given, and can change much with that order.", "The remaining notes are on the crystal's structure and ground state.", "Few compounds of Pa have been made, so a missing competing phase is likelier than usual.", "Without a U, r²SCAN can turn an insulating oxide or halide with moments into a metal.", "r²SCAN can give a metal moments that are too large, or that the real one lacks, and can choose the wrong order."], "caution": "The crystal's structure or ground state is in some doubt; see the notes after the results.", "values": {"plasma_frequency_eV": 0.6, "rms_fermi_velocity_1e5_m_per_s": 0.51, "resistivity_times_mean_free_path_1e-16_ohm_m2": 75.5, "spin_polarisation_of_current_percent": 100}, "structure": {"cell": {"a": 8.783}, "sites": [["Ba", "8c", 0.25, 0.25, 0.25], ["Mn", "2a", 0, 0, 0], ["Pa", "6b", 0, 0.5, 0.5], ["O", "12d", 0.25, 0, 0.5], ["O", "12e", 0.2558, 0, 0]], "relaxed_in": "r²SCAN", "starting_structure": "a calculated one from the Alexandria database"}, "ground_state": {"method": "r²SCAN", "program": "dft", "energy_above_hull_meV_per_atom": 84, "magnetic_order": "ferromagnetic"}, "notes_on_the_results": {"notes": ["The mean plasma frequency is 0.60 eV for the majority spin and 0.00 eV for the minority spin, which add in squares. In these sums the two spins have 0.90 and 0.00 states per eV and atom. With one relaxation time, the current's spin polarisation is 100%, in favour of the majority spin.", "The remaining notes are on the crystal's structure and ground state.", "The Mn ions lie on a symmetry axis and, by a rough count from the net moment, may have their d level partly filled. Uniform strains that split it led to no clearly lower state, but no run started from a Jahn–Teller distortion that alternates from ion to ion. So r²SCAN could have missed a gap that needs such a distortion, or an order of the orbitals or charges.", "The ground state's Fermi level lies about 0.1 eV above a gap of about 1.6 eV, with 1 electron between them for every 20 atoms, and about 0.2 eV below a gap of about 0.5 eV, with 2 holes between them for every 20 atoms. A functional without exact exchange, or a high symmetry, can spread out a carrier that the real crystal traps. r²SCAN puts the filled 5f levels of protactinium too high and the empty ones too low, which can close a gap, and then makes its magnetic order unreliable."]}, "run_times": {"this_property": ["r²SCAN single point with band energies, 5 runs (20 atoms, 256 k-points, spin-polarised): from 18 s (bands at 16 k-points) to 68 s (bands at 320 k-points) on 16 vCPUs, summing to 3.6 min.", "BoltzTraP2, band interpolation and Boltzmann transport, 3 runs (20 atoms, 3 bands): from 2 s (16 irreducible k-points) to 2 s (72 irreducible k-points) on 4 vCPUs (Intel Xeon), summing to 6 s.", "Together these used 59 vCPU-minutes."]}}